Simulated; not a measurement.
{"formula": "Mg3Pd2In2", "space_group": "R-3m", "property": "relaxed structure and formation energy", "method": {"name": "r²SCAN", "program": "dft", "known_error": "On alloys and other crystals with few anions or none in our tests, it missed measured formation enthalpies by 0.05 eV per atom and volumes by 1.5% on average. Its competing phases and elements may have used any of our builds. Put on one zero, their energies agreed within 0.13 meV per atom in nine of ten, but about one magnetic run in fifty ended in another state."}, "notes": ["A learned potential took the relaxation's first steps, and DFT finished it. No distortion of lower symmetry was looked for, except any that an order of spins or orbitals brings, so the crystal may be unstable against one.", "The hull is built from a list of measured and predicted phases of these elements, in the same method. Most of those were relaxed by a learned potential and then loosely by DFT, which in a few left the potential's cell as it was.", "In our tests the cohesive energies of 22 transition metals missed by 0.4 eV per atom on average, and a compound carries its elements' errors in proportion.", "The states at the Fermi level are averaged over about 0.1 eV.", "A label such as Mg1 counts that element's sites, in the structure's order.", "The formation energy is relative to hcp Mg, fcc Pd (ferromagnetic in r²SCAN, unlike the real metal; the moments lower that metal by about 10 meV per Pd atom) and tetragonal In."], "structure": {"cell": {"a": 4.658, "c": 21.425}, "sites": [["Mg", "3a", 0, 0, 0], ["Mg", "6c", 0, 0, 0.1361], ["Pd", "6c", 0, 0, 0.2623], ["In", "6c", 0, 0, 0.4013]], "relaxed_in": "r²SCAN", "before_relaxation": {"source": "a calculated one from the Alexandria database", "space_group": "R-3m", "cell": {"a": 4.701, "c": 21.475}, "sites": [["Mg", "3a", 0, 0, 0], ["Mg", "6c", 0, 0, 0.1368], ["Pd", "6c", 0, 0, 0.2631], ["In", "6c", 0, 0, 0.4023]]}}, "values": {"formation_energy_eV_per_atom": -0.502, "energy_above_hull_meV_per_atom": 0, "cohesive_energy_eV_per_atom": 3.09, "band_gap_eV": 0.0, "states_at_fermi_level_per_eV_per_atom": 0.26, "unenhanced_sommerfeld_coefficient_mJ_per_K2_per_mol_of_atoms": 0.61, "density_g_per_cm3": 6.38, "volume_Å3_per_atom": 19.17, "magnetic_order": "none", "dimensions_of_bonding": 3, "is_polar": false, "nearest_neighbours_Å": {"Pd–In": 2.69, "Mg–Pd": 2.7, "Mg–Mg": 2.92}, "neighbours": {"Mg1": "2 Mg at 2.92 Å, 6 In at 3.06 Å and 6 Pd at 3.09 Å", "Mg2": "4 Pd (1 at 2.70 and 3 at 3.03 Å), 4 Mg (1 at 2.92 and 3 at 2.99 Å) and 3 In at 3.06 Å", "Pd": "4 In (3 at 2.69 and 1 at 2.98 Å) and 7 Mg (1 at 2.70, 3 at 3.03 and 3 at 3.09 Å)", "In": "4 Pd (3 at 2.69 and 1 at 2.98 Å) and 6 Mg at 3.06 Å"}, "shortest_distances_of_other_pairs_Å": {"In–In": 3.96}, "lowest_mixture_of_other_formulas": [{"formula": "Mg2PdIn", "space_group": "P4/mmm", "share_of_atoms": 0.762, "formation_energy_eV_per_atom": -0.461, "structure_is_from": "Alexandria"}, {"formula": "MgPd2In2", "space_group": "P-3m1", "share_of_atoms": 0.238, "formation_energy_eV_per_atom": -0.617, "structure_is_from": "Alexandria"}], "energy_above_that_mixture_meV_per_atom": -4}, "notes_on_the_results": {"notes": ["No other structure of this formula was found to lie lower.", "No moments survive from a start with parallel spins."]}, "run_times": {"relaxation_and_ground_state": ["The learned potential PET-MAD, first guess at the structure, which DFT may not use (7 atoms): 12 s on 4 vCPUs (AMD EPYC).", "r²SCAN single point, 4 runs (7 atoms): from 7 s (256 k-points, light settings) to 16 s (864 k-points) on 4 vCPUs (AMD EPYC), summing to 42 s.", "r²SCAN relaxation (7 atoms, 320 k-points, 5 steps): 16 s on 4 vCPUs (AMD EPYC).", "r²SCAN single point with band energies (7 atoms, 392 k-points, bands at 168 k-points): 23 s on 4 vCPUs (AMD EPYC).", "Together these used 6.2 vCPU-minutes."]}}